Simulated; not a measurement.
{"formula": "Ni2CuAuZn4", "space_group": "R-3m", "property": "relaxed structure and formation energy", "method": {"name": "r²SCAN", "program": "dft", "known_error": "On alloys and other crystals with few anions or none in our tests, it missed measured formation enthalpies by 0.05 eV per atom and volumes by 1.5% on average. Its competing phases and elements may have used any of our builds. Put on one zero, their energies agreed within 0.13 meV per atom in nine of ten, but about one magnetic run in fifty ended in another state."}, "notes": ["A learned potential took the relaxation's first steps, and DFT finished it. No distortion of lower symmetry was looked for, except any that an order of spins or orbitals brings, so the crystal may be unstable against one.", "The values with spin–orbit coupling rest on a further run, with no atom moved. All the others leave it out.", "The hull is built from a list of measured and predicted phases of these elements, in the same method. Most of those were relaxed by a learned potential and then loosely by DFT, which in a few left the potential's cell as it was.", "In our tests the cohesive energies of 22 transition metals missed by 0.4 eV per atom on average, and a compound carries its elements' errors in proportion.", "The states at the Fermi level are averaged over about 0.1 eV.", "A label such as Zn1 counts that element's sites, in the structure's order.", "Our list of phases has no other structure of this formula, so none was compared."], "values": {"formation_energy_eV_per_atom": -0.169, "energy_above_hull_meV_per_atom": 44, "cohesive_energy_eV_per_atom": 2.98, "band_gap_eV": 0.0, "states_at_fermi_level_per_eV_per_atom": 0.37, "unenhanced_sommerfeld_coefficient_mJ_per_K2_per_mol_of_atoms": 0.88, "density_g_per_cm3": 10.36, "volume_Å3_per_atom": 12.81, "magnetic_order": "none", "formation_energy_with_spin_orbit_eV_per_atom": -0.177, "band_gap_with_spin_orbit_eV": 0.0, "states_at_fermi_level_with_spin_orbit_per_eV_per_atom": 0.37, "dimensions_of_bonding": 3, "is_polar": false, "nearest_neighbours_Å": {"Cu–Zn": 2.45, "Ni–Zn": 2.49, "Au–Zn": 2.59}, "neighbours": {"Ni": "8 Zn at 2.49 to 2.67 Å and 3 Au at 2.94 Å", "Cu": "8 Zn (2 at 2.45 and 6 at 2.52 Å) [cube]", "Au": "8 Zn (6 at 2.59 and 2 at 2.66 Å) and 6 Ni at 2.94 Å", "Zn1": "1 Cu at 2.45 Å, 4 Ni (3 at 2.51 and 1 at 2.67 Å), 3 Au at 2.59 Å and 3 Zn at 2.93 Å", "Zn2": "4 Ni (1 at 2.49 and 3 at 2.59 Å), 3 Cu at 2.52 Å, 1 Au at 2.66 Å and 6 Zn (3 at 2.84 and 3 at 2.93 Å)"}, "shortest_distances_of_other_pairs_Å": {"Ni–Cu": 2.96}, "lowest_mixture_of_other_formulas": [{"formula": "NiZn", "space_group": "P4/mmm", "share_of_atoms": 0.5, "formation_energy_eV_per_atom": -0.254, "structure_is_from": "the Materials Project"}, {"formula": "CuAuZn2", "space_group": "I-4m2", "share_of_atoms": 0.5, "formation_energy_eV_per_atom": -0.172, "structure_is_from": "Alexandria"}], "energy_above_that_mixture_meV_per_atom": 44}, "structure": {"cell": {"a": 4.158, "c": 20.537}, "sites": [["Ni", "6c", 0, 0, 0.2493], ["Cu", "3a", 0, 0, 0], ["Au", "3b", 0, 0, 0.5], ["Zn", "6c", 0, 0, 0.1191], ["Zn", "6c", 0, 0, 0.3704]], "relaxed_in": "r²SCAN", "before_relaxation": {"source": "a calculated one from the Alexandria database", "space_group": "R-3m", "cell": {"a": 4.227, "c": 20.779}, "sites": [["Ni", "6c", 0, 0, 0.2494], ["Cu", "3a", 0, 0, 0], ["Au", "3b", 0, 0, 0.5], ["Zn", "6c", 0, 0, 0.1194], ["Zn", "6c", 0, 0, 0.3707]]}}, "notes_on_the_results": {"notes": ["The formation energy is relative to ferromagnetic fcc Ni, fcc Cu, fcc Au and hcp Zn.", "The CuAuZn₂ in the mixture lies 15 meV per atom below a measured form, which is in space group Fm-3m (COD 1510118).", "No lower state came from starting with parallel or opposed spins."]}, "run_times": {"relaxation_and_ground_state": ["The learned potential PET-OMat, first guess at the structure, which DFT may not use (8 atoms): 13 s on 4 vCPUs (AMD EPYC).", "r²SCAN single point, 10 runs: from 8 s (8 atoms, 392 k-points, light settings) to 21 s (16 atoms, 169 k-points, spin-polarised, light settings) on 4 vCPUs (AMD EPYC), summing to 2.4 min.", "r²SCAN single point, 2 runs (16 atoms, 196 k-points, spin-polarised, light settings): 16 to 19 s each on 16 vCPUs (AMD EPYC).", "r²SCAN relaxation (8 atoms, 392 k-points, 6 steps): 15 s on 4 vCPUs (AMD EPYC).", "r²SCAN relaxation (8 atoms, 864 k-points, 5 steps): 9 s on 16 vCPUs (AMD EPYC).", "r²SCAN single point with band energies (8 atoms, 500 k-points, bands at 213 k-points): 25 s on 4 vCPUs (AMD EPYC).", "r²SCAN single point with density of states (8 atoms, 196 k-points, 1,568-point k-mesh for the density of states): 13 s on 4 vCPUs (AMD EPYC).", "r²SCAN+SOC single point with density of states (8 atoms, 196 k-points, 1,568-point k-mesh for the density of states): 21 s on 16 vCPUs (AMD EPYC).", "Together these used 31 vCPU-minutes."]}}